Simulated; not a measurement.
{"formula": "CaTa4O8", "space_group": "Cm", "property": "band gap", "method": {"name": "HSE06, without phonons or spin–orbit coupling, but for the values that name the coupling", "program": "dft", "known_error": "In our tests HSE06 closed several narrow gaps, of up to 0.3 eV, and an optical one of 0.75 eV. A zero can also be false where the real crystal has a lower symmetry."}, "notes": ["The calculation keeps the crystal's symmetry, so it could miss a gap that needs orbitals or charges to order, or atoms to pair."], "values": {"band_gap_eV": 0.0, "band_gap_with_spin_orbit_eV": 0.0}, "structure": {"cell": {"a": 9.642, "b": 10.263, "c": 9.637, "beta": 95}, "sites": [["Ca", "2a", 0, 0, 0], ["Ca", "2a", 0.2529, 0, 0.2491], ["Ca", "2a", 0.5284, 0, 0.5253], ["Ta", "2a", 0.0267, 0, 0.527], ["Ta", "2a", 0.2274, 0, 0.7263], ["Ta", "2a", 0.53, 0, 0.0254], ["Ta", "2a", 0.729, 0, 0.226], ["Ta", "4b", 0.0139, 0.2158, 0.7412], ["Ta", "4b", 0.0173, 0.2827, 0.2415], ["Ta", "4b", 0.2417, 0.2833, 0.0099], ["Ta", "4b", 0.2451, 0.2166, 0.5171], ["O", "4b", 0.0808, 0.3595, 0.8939], ["O", "4b", 0.0907, 0.1345, 0.389], ["O", "4b", 0.1289, 0.1679, 0.127], ["O", "4b", 0.1313, 0.3245, 0.6292], ["O", "4b", 0.1698, 0.1332, 0.8668], ["O", "4b", 0.1738, 0.3638, 0.366], ["O", "4b", 0.3675, 0.3643, 0.1685], ["O", "4b", 0.3694, 0.1337, 0.6713], ["O", "4b", 0.3801, 0.3336, 0.8805], ["O", "4b", 0.3841, 0.1567, 0.3796], ["O", "4b", 0.3907, 0.1338, 0.0884], ["O", "4b", 0.3965, 0.3587, 0.5784]], "relaxed_in": "r²SCAN", "starting_structure": "a guess, made by putting other elements into another crystal's structure, and relaxing or resizing it with learned potentials"}, "ground_state": {"method": "r²SCAN", "program": "dft", "energy_above_hull_meV_per_atom": 0, "band_gap_eV": 0.0, "band_gap_with_spin_orbit_eV": 0.0, "magnetic_order": "none"}, "notes_on_the_results": {"notes": ["When HSE06 is made self-consistent with spin–orbit coupling, there is still no gap."]}, "run_times": {"this_property": ["HSE06 single point with band energies (39 atoms, 32 k-points, bands at 3 k-points): 5.7 min on 32 vCPUs (AMD EPYC).", "HSE06 single point (39 atoms, 32 k-points): 3.0 min on 32 vCPUs (AMD EPYC).", "r²SCAN+SOC single point with band energies (39 atoms, 72 k-points, with a search for the band edges over many further k-points): 6.3 min on 16 vCPUs (AMD EPYC).", "HSE06+SOC single point with band energies (39 atoms, 32 k-points, bands at 1 k-point): 9.7 h on 8 vCPUs (AMD EPYC).", "Together these used 84 vCPU-hours."]}}